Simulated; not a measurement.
{"formula": "CaAgAs", "space_group": "P-62m", "property": "Seebeck coefficient against doping and temperature", "of": {"carriers": "holes"}, "method": {"name": "Boltzmann equation at a constant relaxation time, on r²SCAN's bands with spin–orbit coupling", "program": "The DFT code and BoltzTraP2 26.3.1", "known_error": "In our tests on six undoped semimetals at 300 K, it had the wrong sign in four, and missed the measured coefficients by 9 to 177 μV/K. In later tests with the DFT code on ScAs and WSi₂, whose bands overlap by over 1 eV, it had the right signs, and missed their small coefficients by up to 7 μV/K. In our tests on 18 doped crystals with gaps under 1 eV in r²SCAN, it missed 76 measured coefficients by 24 μV/K in the median, and nine in ten by under 100."}, "notes": ["BoltzTraP2 interpolated the bands from 94 k-points that symmetry leaves distinct, and misses further points near the edges by about 2 meV.", "Each mass is that of one parabolic band with as many holes and the same conductivity or Seebeck coefficient. Those are of the holes alone, and count the undoped crystal's own among them.", "The values without an axis are for grains of all orientations side by side.", "While one sign of carrier conducts, the coefficient depends on how the relaxation time changes with energy, and not on its length. The second set of values has scattering in proportion to the density of states, which in doped crystals missed measurements by more, nearly always falling short, and sometimes had the wrong sign.", "The highest power factor is sought among the dopings of 10¹⁷ to 10²¹ per cm³ that give the coefficient the carriers' own sign, and leave the Fermi level within 0.5 eV of the gap.", "Doping only moves the Fermi level in the static crystal's bands, which is crude at 10²¹ per cm³. Phonon drag and polarons are left out, and whether the crystal can be so doped or so heated isn't calculated."], "caution": "Some of these results are doubtful; see the notes after them.", "values": {"net_doping_per_cm3": [1e+18, 1e+19, 1e+20, 1e+21], "seebeck_coefficient_microvolt_per_K": {"300 K": [98, 119, 34, null], "600 K": [43, 109, 68, null], "900 K": [31, 70, 96, null]}, "seebeck_coefficient_with_scattering_by_density_of_states_microvolt_per_K": {"300 K": [71, 78, 7, null], "600 K": [6, 52, 19, null], "900 K": [-9, 12, 30, null]}, "seebeck_coefficient_by_axis_microvolt_per_K": {"a": {"300 K": [96, 120, 32, null], "600 K": [25, 99, 65, null], "900 K": [0, 44, 91, null]}, "c": {"300 K": [100, 119, 36, null], "600 K": [59, 117, 70, null], "900 K": [60, 92, 99, null]}}, "conductivity_over_relaxation_time_1e18_per_ohm_m_s": {"300 K": [0.85, 2.8, 13, null], "600 K": [2.4, 3.1, 12, null], "900 K": [4.1, 4.4, 12, null]}, "conductivity_over_relaxation_time_by_axis_1e18_per_ohm_m_s": {"a": {"300 K": [0.56, 1.9, 8.5, null], "600 K": [1.7, 2.1, 8.1, null], "900 K": [2.9, 3.0, 7.5, null]}, "c": {"300 K": [1.4, 4.7, 22, null], "600 K": [3.9, 5.1, 21, null], "900 K": [6.3, 7.0, 20, null]}}, "undoped_seebeck_coefficient_microvolt_per_K": {"300 K": 37, "600 K": 32, "900 K": 26}, "undoped_seebeck_coefficient_with_scattering_by_density_of_states_microvolt_per_K": {"300 K": 23, "600 K": -2, "900 K": -11}, "undoped_seebeck_coefficient_by_axis_microvolt_per_K": {"a": {"300 K": 33, "600 K": 13, "900 K": -5}, "c": {"300 K": 40, "600 K": 49, "900 K": 56}}, "undoped_conductivity_over_relaxation_time_1e18_per_ohm_m_s": {"300 K": 0.77, "600 K": 2.4, "900 K": 4.0}, "undoped_conductivity_over_relaxation_time_by_axis_1e18_per_ohm_m_s": {"a": {"300 K": 0.51, "600 K": 1.7, "900 K": 2.9}, "c": {"300 K": 1.3, "600 K": 3.9, "900 K": 6.3}}, "undoped_carriers_of_each_sign_per_cm3": {"300 K": 1.3e+18, "600 K": 6e+18, "900 K": 1.3e+19}, "fermi_level_below_the_valence_band_top_eV": {"300 K": [-0.02, 0.04, 0.22, null], "600 K": [-0.03, 0.01, 0.21, null], "900 K": [-0.04, -0.01, 0.19, null]}, "conductivity_mass_in_electron_masses": {"300 K": [0.086, 0.1, 0.22, null], "600 K": [0.13, 0.14, 0.23, null], "900 K": [0.17, 0.18, 0.25, null]}, "seebeck_mass_in_electron_masses": {"300 K": [0.23, 0.22, 0.25, null], "600 K": [0.23, 0.23, 0.25, null], "900 K": [0.25, 0.25, 0.27, null]}, "highest_power_factor_over_relaxation_time_1e10_W_per_m_K2_s": {"300 K": 4.0, "600 K": 7.1, "900 K": 11}, "doping_at_that_power_factor_per_cm3": {"300 K": 8e+18, "600 K": 4e+19, "900 K": 9e+19}, "seebeck_coefficient_at_that_power_factor_microvolt_per_K": {"300 K": 129, "600 K": 104, "900 K": 100}, "gap_of_these_bands_eV": 0.06}, "structure": {"cell": {"a": 7.205, "c": 4.28}, "sites": [["Ca", "3f", 0.413, 0, 0], ["Ag", "3g", 0.7498, 0, 0.5], ["As", "1a", 0, 0, 0], ["As", "2d", "1/3", "2/3", 0.5]], "relaxed_in": "r²SCAN", "starting_structure": "a measured one from the Crystallography Open Database"}, "ground_state": {"method": "r²SCAN", "program": "dft", "energy_above_hull_meV_per_atom": 0, "magnetic_order": "none"}, "notes_on_the_results": {"notes": ["The undoped crystal's own electrons and holes change the coefficient by 10 μV/K or more up to 10¹⁸ per cm³ at 300 K, up to 10¹⁹ at 600 K and up to 10¹⁹ at 900 K, and the second set's often at heavier doping and lower temperature too. Those values hang on the gap, and on giving electrons and holes the same relaxation time. r²SCAN usually makes a gap too narrow. HSE06 gives these bands a gap of 0.07 eV.", "The bands have a gap of 0.06 eV, against a gap or overlap of under 0.05 eV without spin–orbit coupling. A narrow gap or an overlap can change much with the method, and these results with it.", "Within 0.3 eV of their top, the valence bands have maxima at a point near k = (0.1, 0, 0) (one valley). Here k is in the reciprocal axes of the conventional cell. Valleys with a barrier of under 15 meV between them count as one.", "If the real crystal has a gap, even HSE06 may leave it too narrow or closed, since the structure was relaxed without one, which can move the bonds that set it.", "The undoped values hang on the gap, and the coefficient above all on the assumption that electrons and holes have the same relaxation time. At 600 and 900 K the two sets disagree even in its sign, so the bands alone don't settle it.", "A null Seebeck coefficient at one doping is where the Fermi level would lie over 0.5 eV beyond the gap, which wasn't calculated.", "The remaining notes are on the crystal's structure and ground state.", "The ground state's bands, in r²SCAN, touch or overlap only slightly, and that functional can close a real gap."]}, "run_times": {"this_property": ["r²SCAN+SOC single point with band energies, 4 runs (9 atoms, 112 k-points): from 19 s (bands at 23 k-points) to 31 s (bands at 50 k-points) on 16 vCPUs (AMD EPYC), summing to 91 s.", "BoltzTraP2, band interpolation and Boltzmann transport (9 atoms, 12 bands, 94 irreducible k-points): 10 s on 4 vCPUs (Intel Xeon).", "BoltzTraP2, band interpolation and search for valleys (9 atoms, 12 bands, 94 irreducible k-points): 6 s on 4 vCPUs (Intel Xeon).", "Together these used 25 vCPU-minutes."]}}